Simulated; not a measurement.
{"series": "on β-Si₃N₄(0001) with 6.0 NH₂ and 6.0 NH per nm²: MF₅ binds at N–H and loses F as HF", "what_changes": "the central atom M", "about": "These values are gathered from the members' own records, and the series may have further members that aren't given here. A pair of members is compared in the methods that have both. The methods disagree on it if two put it in opposite orders, each by more than any stated margin, and it's otherwise too close to tell if one is within that margin. Signs are counted likewise. A percentage is null where the mean size is within the margin. Agreement between methods doesn't show that they're right.", "quantities": [{"quantity": "the barrier from the lowest earlier minimum on the surface to the saddle, in eV", "methods_and_checks": ["Plane-wave PAW DFT on slabs in VASP 6.6.1, with no zero-point terms. A learned potential proposed the structures, r²SCAN+rVV10 converged them, and any other method is a single point on those. This sort of step missed our check against measurements. Against 4 measured apparent activation energies, of silanes with silica's OH and of water with Al–CH₃, with zero-point terms added, r²SCAN+rVV10 was off by 0.27 eV on average (31% of their mean size), and too low in 2. On the same structures the error was 0.26 eV (30%) in HSE06-D3(BJ), 0.28 eV (33%) in rev-vdW-DF2, 0.48 eV (56%) in RPBE. Of 5 differences over 0.3 eV between those cases, r²SCAN+rVV10 had the right sign in 3, and was off by 0.45 eV (55%) on average. One reference was measured in supercritical CO₂, and one is our slope through two measured rates. No barrier of a metal precursor, or on a nitride, was checked. As a rough test of energies, one molecule's ligand exchanges in r²SCAN+rVV10 released this share of a whole cycle's measured heat, which includes the film's condensation: 72% for Al₂O₃. These checks, and any counts of repeated searches, are from calculations in our DFT code, another code. On our DFT code's structures for 81 cases, VASP's barriers and energies differed from that code's by a mean 0.016 eV in r²SCAN+rVV10 (1.4% of their mean size), by 0.009 eV or less in HSE06-D3(BJ) and RPBE (under 1%), and by 0.031 eV in rev-vdW-DF2 (3%). In the 38 quickest of 64 cases that were repeated whole, r²SCAN+rVV10's values differed by a median 0.013 eV (1%). But three of those searches ended with another path or site, and had values up to fourfold, or 1.5 eV, apart. RPBE has no dispersion term, so can put a state that dispersion binds, as it does a large adsorbed molecule, far too high. The methods' agreement is therefore also counted without it. A value “on a cluster” is a hybrid's on the slab, corrected to the named method on a cluster that is cut from it, and so isn't independent of that hybrid's."], "members": [{"member": "Nb (monomer)", "note": "Its own record lists a doubt.", "r²SCAN+rVV10": 1.76, "HSE06-D3(BJ)": 1.84, "rev-vdW-DF2": 1.89, "RPBE": 2.73, "ωB97M-V on a cluster": 1.85}, {"member": "Ta (monomer)", "r²SCAN+rVV10": 1.74, "HSE06-D3(BJ)": 1.7, "rev-vdW-DF2": 1.66, "RPBE": 1.74, "ωB97M-V on a cluster": 1.81}], "agreement": {"margin": 0.03, "all methods but RPBE and ωB97M-V on a cluster": {"on_each_member's_sign": {"agree": 2, "disagree": 0}, "on_each_pair's_order": {"agree": 0, "disagree": 0, "too_close_to_tell": 1}}, "all methods": {"on_each_member's_sign": {"agree": 2, "disagree": 0}, "on_each_pair's_order": {"agree": 0, "disagree": 0, "too_close_to_tell": 1}}, "HSE06-D3(BJ) against r²SCAN+rVV10": {"on_each_member's_sign": {"agree": 2, "disagree": 0}, "on_each_pair's_order": {"agree": 0, "disagree": 0, "too_close_to_tell": 1}, "mean_difference": 0.02, "mean_absolute_difference_as_percent_of_the_mean_size": 3.4, "mean_absolute_difference_in_changes_between_members_as_percent_of_their_mean_size": null}, "rev-vdW-DF2 against r²SCAN+rVV10": {"on_each_member's_sign": {"agree": 2, "disagree": 0}, "on_each_pair's_order": {"agree": 0, "disagree": 0, "too_close_to_tell": 1}, "mean_difference": 0.025, "mean_absolute_difference_as_percent_of_the_mean_size": 6.0, "mean_absolute_difference_in_changes_between_members_as_percent_of_their_mean_size": null}, "RPBE against r²SCAN+rVV10": {"on_each_member's_sign": {"agree": 2, "disagree": 0}, "on_each_pair's_order": {"agree": 0, "disagree": 0, "too_close_to_tell": 1}, "mean_difference": 0.485, "mean_absolute_difference_as_percent_of_the_mean_size": 27.7, "mean_absolute_difference_in_changes_between_members_as_percent_of_their_mean_size": null}, "ωB97M-V on a cluster against r²SCAN+rVV10": {"on_each_member's_sign": {"agree": 2, "disagree": 0}, "on_each_pair's_order": {"agree": 0, "disagree": 0, "too_close_to_tell": 1}, "mean_difference": 0.08, "mean_absolute_difference_as_percent_of_the_mean_size": 4.6, "mean_absolute_difference_in_changes_between_members_as_percent_of_their_mean_size": null}}}, {"quantity": "the largest rise on the whole way from the reactants to the products, any desorption included, in eV", "methods_and_checks": ["Plane-wave PAW DFT on slabs in VASP 6.6.1, with no zero-point terms. A learned potential proposed the structures, r²SCAN+rVV10 converged them, and any other method is a single point on those. This sort of step missed our check against measurements. Against 4 measured apparent activation energies, of silanes with silica's OH and of water with Al–CH₃, with zero-point terms added, r²SCAN+rVV10 was off by 0.27 eV on average (31% of their mean size), and too low in 2. On the same structures the error was 0.26 eV (30%) in HSE06-D3(BJ), 0.28 eV (33%) in rev-vdW-DF2, 0.48 eV (56%) in RPBE. Of 5 differences over 0.3 eV between those cases, r²SCAN+rVV10 had the right sign in 3, and was off by 0.45 eV (55%) on average. One reference was measured in supercritical CO₂, and one is our slope through two measured rates. No barrier of a metal precursor, or on a nitride, was checked. As a rough test of energies, one molecule's ligand exchanges in r²SCAN+rVV10 released this share of a whole cycle's measured heat, which includes the film's condensation: 72% for Al₂O₃. These checks, and any counts of repeated searches, are from calculations in our DFT code, another code. On our DFT code's structures for 81 cases, VASP's barriers and energies differed from that code's by a mean 0.016 eV in r²SCAN+rVV10 (1.4% of their mean size), by 0.009 eV or less in HSE06-D3(BJ) and RPBE (under 1%), and by 0.031 eV in rev-vdW-DF2 (3%). In the 38 quickest of 64 cases that were repeated whole, r²SCAN+rVV10's values differed by a median 0.013 eV (1%). But three of those searches ended with another path or site, and had values up to fourfold, or 1.5 eV, apart. RPBE has no dispersion term, so can put a state that dispersion binds, as it does a large adsorbed molecule, far too high. The methods' agreement is therefore also counted without it. A value “on a cluster” is a hybrid's on the slab, corrected to the named method on a cluster that is cut from it, and so isn't independent of that hybrid's."], "members": [{"member": "Nb (monomer)", "note": "Its own record lists a doubt.", "r²SCAN+rVV10": 1.76, "HSE06-D3(BJ)": 1.84, "rev-vdW-DF2": 1.89, "RPBE": 2.73, "ωB97M-V on a cluster": 1.85}, {"member": "Ta (monomer)", "r²SCAN+rVV10": 1.84, "HSE06-D3(BJ)": 1.7, "rev-vdW-DF2": 1.66, "RPBE": 1.74, "ωB97M-V on a cluster": 1.81}], "agreement": {"margin": 0.03, "all methods but RPBE and ωB97M-V on a cluster": {"on_each_member's_sign": {"agree": 2, "disagree": 0}, "on_each_pair's_order": {"agree": 0, "disagree": 1}}, "all methods": {"on_each_member's_sign": {"agree": 2, "disagree": 0}, "on_each_pair's_order": {"agree": 0, "disagree": 1}}, "HSE06-D3(BJ) against r²SCAN+rVV10": {"on_each_member's_sign": {"agree": 2, "disagree": 0}, "on_each_pair's_order": {"agree": 0, "disagree": 1}, "mean_difference": -0.03, "mean_absolute_difference_as_percent_of_the_mean_size": 6.1, "mean_absolute_difference_in_changes_between_members_as_percent_of_their_mean_size": 275.0}, "rev-vdW-DF2 against r²SCAN+rVV10": {"on_each_member's_sign": {"agree": 2, "disagree": 0}, "on_each_pair's_order": {"agree": 0, "disagree": 1}, "mean_difference": -0.025, "mean_absolute_difference_as_percent_of_the_mean_size": 8.6, "mean_absolute_difference_in_changes_between_members_as_percent_of_their_mean_size": 387.5}, "RPBE against r²SCAN+rVV10": {"on_each_member's_sign": {"agree": 2, "disagree": 0}, "on_each_pair's_order": {"agree": 0, "disagree": 1}, "mean_difference": 0.435, "mean_absolute_difference_as_percent_of_the_mean_size": 29.7, "mean_absolute_difference_in_changes_between_members_as_percent_of_their_mean_size": 1337.5}, "ωB97M-V on a cluster against r²SCAN+rVV10": {"on_each_member's_sign": {"agree": 2, "disagree": 0}, "on_each_pair's_order": {"agree": 0, "disagree": 1}, "mean_difference": 0.03, "mean_absolute_difference_as_percent_of_the_mean_size": 3.3, "mean_absolute_difference_in_changes_between_members_as_percent_of_their_mean_size": 150.0}}}, {"quantity": "the saddle's energy from the gas, in eV", "methods_and_checks": ["Plane-wave PAW DFT on slabs in VASP 6.6.1, with no zero-point terms. A learned potential proposed the structures, r²SCAN+rVV10 converged them, and any other method is a single point on those. This sort of step missed our check against measurements. Against 4 measured apparent activation energies, of silanes with silica's OH and of water with Al–CH₃, with zero-point terms added, r²SCAN+rVV10 was off by 0.27 eV on average (31% of their mean size), and too low in 2. On the same structures the error was 0.26 eV (30%) in HSE06-D3(BJ), 0.28 eV (33%) in rev-vdW-DF2, 0.48 eV (56%) in RPBE. Of 5 differences over 0.3 eV between those cases, r²SCAN+rVV10 had the right sign in 3, and was off by 0.45 eV (55%) on average. One reference was measured in supercritical CO₂, and one is our slope through two measured rates. No barrier of a metal precursor, or on a nitride, was checked. As a rough test of energies, one molecule's ligand exchanges in r²SCAN+rVV10 released this share of a whole cycle's measured heat, which includes the film's condensation: 72% for Al₂O₃. These checks, and any counts of repeated searches, are from calculations in our DFT code, another code. On our DFT code's structures for 81 cases, VASP's barriers and energies differed from that code's by a mean 0.016 eV in r²SCAN+rVV10 (1.4% of their mean size), by 0.009 eV or less in HSE06-D3(BJ) and RPBE (under 1%), and by 0.031 eV in rev-vdW-DF2 (3%). In the 38 quickest of 64 cases that were repeated whole, r²SCAN+rVV10's values differed by a median 0.013 eV (1%). But three of those searches ended with another path or site, and had values up to fourfold, or 1.5 eV, apart. RPBE has no dispersion term, so can put a state that dispersion binds, as it does a large adsorbed molecule, far too high. The methods' agreement is therefore also counted without it. A value “on a cluster” is a hybrid's on the slab, corrected to the named method on a cluster that is cut from it, and so isn't independent of that hybrid's."], "members": [{"member": "Nb (monomer)", "note": "Its own record lists a doubt.", "r²SCAN+rVV10": 0.03, "HSE06-D3(BJ)": 0.07, "rev-vdW-DF2": 0.34, "RPBE": 2.02, "ωB97M-V on a cluster": 0.03}, {"member": "Ta (monomer)", "r²SCAN+rVV10": -0.19, "HSE06-D3(BJ)": -0.26, "rev-vdW-DF2": -0.05, "RPBE": 0.85, "ωB97M-V on a cluster": -0.23}], "agreement": {"margin": 0.03, "all methods but RPBE and ωB97M-V on a cluster": {"on_each_member's_sign": {"agree": 1, "disagree": 0, "too_close_to_tell": 1}, "on_each_pair's_order": {"agree": 1, "disagree": 0}}, "all methods": {"on_each_member's_sign": {"agree": 0, "disagree": 1, "too_close_to_tell": 1}, "on_each_pair's_order": {"agree": 1, "disagree": 0}}, "HSE06-D3(BJ) against r²SCAN+rVV10": {"on_each_member's_sign": {"agree": 1, "disagree": 0, "too_close_to_tell": 1}, "on_each_pair's_order": {"agree": 1, "disagree": 0}, "mean_difference": -0.015, "mean_absolute_difference_as_percent_of_the_mean_size": 50.0, "mean_absolute_difference_in_changes_between_members_as_percent_of_their_mean_size": 50.0}, "rev-vdW-DF2 against r²SCAN+rVV10": {"on_each_member's_sign": {"agree": 1, "disagree": 0, "too_close_to_tell": 1}, "on_each_pair's_order": {"agree": 1, "disagree": 0}, "mean_difference": 0.225, "mean_absolute_difference_as_percent_of_the_mean_size": 204.5, "mean_absolute_difference_in_changes_between_members_as_percent_of_their_mean_size": 77.3}, "RPBE against r²SCAN+rVV10": {"on_each_member's_sign": {"agree": 0, "disagree": 1, "too_close_to_tell": 1}, "on_each_pair's_order": {"agree": 1, "disagree": 0}, "mean_difference": 1.52, "mean_absolute_difference_as_percent_of_the_mean_size": 1377.3, "mean_absolute_difference_in_changes_between_members_as_percent_of_their_mean_size": 431.8}, "ωB97M-V on a cluster against r²SCAN+rVV10": {"on_each_member's_sign": {"agree": 1, "disagree": 0, "too_close_to_tell": 1}, "on_each_pair's_order": {"agree": 1, "disagree": 0}, "mean_difference": -0.02, "mean_absolute_difference_as_percent_of_the_mean_size": 18.2, "mean_absolute_difference_in_changes_between_members_as_percent_of_their_mean_size": 18.2}}}, {"quantity": "the adsorption energy, in eV", "methods_and_checks": ["Plane-wave PAW DFT on slabs in VASP 6.6.1, with no zero-point terms. A learned potential proposed the structures, r²SCAN+rVV10 converged them, and any other method is a single point on those. This sort of step missed our check against measurements. Against 4 measured apparent activation energies, of silanes with silica's OH and of water with Al–CH₃, with zero-point terms added, r²SCAN+rVV10 was off by 0.27 eV on average (31% of their mean size), and too low in 2. On the same structures the error was 0.26 eV (30%) in HSE06-D3(BJ), 0.28 eV (33%) in rev-vdW-DF2, 0.48 eV (56%) in RPBE. Of 5 differences over 0.3 eV between those cases, r²SCAN+rVV10 had the right sign in 3, and was off by 0.45 eV (55%) on average. One reference was measured in supercritical CO₂, and one is our slope through two measured rates. No barrier of a metal precursor, or on a nitride, was checked. As a rough test of energies, one molecule's ligand exchanges in r²SCAN+rVV10 released this share of a whole cycle's measured heat, which includes the film's condensation: 72% for Al₂O₃. These checks, and any counts of repeated searches, are from calculations in our DFT code, another code. On our DFT code's structures for 81 cases, VASP's barriers and energies differed from that code's by a mean 0.016 eV in r²SCAN+rVV10 (1.4% of their mean size), by 0.009 eV or less in HSE06-D3(BJ) and RPBE (under 1%), and by 0.031 eV in rev-vdW-DF2 (3%). In the 38 quickest of 64 cases that were repeated whole, r²SCAN+rVV10's values differed by a median 0.013 eV (1%). But three of those searches ended with another path or site, and had values up to fourfold, or 1.5 eV, apart. RPBE has no dispersion term, so can put a state that dispersion binds, as it does a large adsorbed molecule, far too high. The methods' agreement is therefore also counted without it. A value “on a cluster” is a hybrid's on the slab, corrected to the named method on a cluster that is cut from it, and so isn't independent of that hybrid's."], "members": [{"member": "Nb (monomer)", "note": "Its own record lists a doubt.", "r²SCAN+rVV10": -1.73, "HSE06-D3(BJ)": -1.76, "rev-vdW-DF2": -1.54, "RPBE": -0.71, "ωB97M-V on a cluster": -1.81}, {"member": "Ta (monomer)", "r²SCAN+rVV10": -1.93, "HSE06-D3(BJ)": -1.96, "rev-vdW-DF2": -1.71, "RPBE": -0.89, "ωB97M-V on a cluster": -2.04}], "agreement": {"margin": 0.03, "all methods but RPBE and ωB97M-V on a cluster": {"on_each_member's_sign": {"agree": 2, "disagree": 0}, "on_each_pair's_order": {"agree": 1, "disagree": 0}}, "all methods": {"on_each_member's_sign": {"agree": 2, "disagree": 0}, "on_each_pair's_order": {"agree": 1, "disagree": 0}}, "HSE06-D3(BJ) against r²SCAN+rVV10": {"on_each_member's_sign": {"agree": 2, "disagree": 0}, "on_each_pair's_order": {"agree": 1, "disagree": 0}, "mean_difference": -0.03, "mean_absolute_difference_as_percent_of_the_mean_size": 1.6, "mean_absolute_difference_in_changes_between_members_as_percent_of_their_mean_size": 0.0}, "rev-vdW-DF2 against r²SCAN+rVV10": {"on_each_member's_sign": {"agree": 2, "disagree": 0}, "on_each_pair's_order": {"agree": 1, "disagree": 0}, "mean_difference": 0.205, "mean_absolute_difference_as_percent_of_the_mean_size": 11.2, "mean_absolute_difference_in_changes_between_members_as_percent_of_their_mean_size": 15.0}, "RPBE against r²SCAN+rVV10": {"on_each_member's_sign": {"agree": 2, "disagree": 0}, "on_each_pair's_order": {"agree": 1, "disagree": 0}, "mean_difference": 1.03, "mean_absolute_difference_as_percent_of_the_mean_size": 56.3, "mean_absolute_difference_in_changes_between_members_as_percent_of_their_mean_size": 10.0}, "ωB97M-V on a cluster against r²SCAN+rVV10": {"on_each_member's_sign": {"agree": 2, "disagree": 0}, "on_each_pair's_order": {"agree": 1, "disagree": 0}, "mean_difference": -0.095, "mean_absolute_difference_as_percent_of_the_mean_size": 5.2, "mean_absolute_difference_in_changes_between_members_as_percent_of_their_mean_size": 15.0}}}, {"quantity": "the reaction energy, in eV", "methods_and_checks": ["Plane-wave PAW DFT on slabs in VASP 6.6.1, with no zero-point terms. A learned potential proposed the structures, r²SCAN+rVV10 converged them, and any other method is a single point on those. This sort of step missed our check against measurements. Against 4 measured apparent activation energies, of silanes with silica's OH and of water with Al–CH₃, with zero-point terms added, r²SCAN+rVV10 was off by 0.27 eV on average (31% of their mean size), and too low in 2. On the same structures the error was 0.26 eV (30%) in HSE06-D3(BJ), 0.28 eV (33%) in rev-vdW-DF2, 0.48 eV (56%) in RPBE. Of 5 differences over 0.3 eV between those cases, r²SCAN+rVV10 had the right sign in 3, and was off by 0.45 eV (55%) on average. One reference was measured in supercritical CO₂, and one is our slope through two measured rates. No barrier of a metal precursor, or on a nitride, was checked. As a rough test of energies, one molecule's ligand exchanges in r²SCAN+rVV10 released this share of a whole cycle's measured heat, which includes the film's condensation: 72% for Al₂O₃. These checks, and any counts of repeated searches, are from calculations in our DFT code, another code. On our DFT code's structures for 81 cases, VASP's barriers and energies differed from that code's by a mean 0.016 eV in r²SCAN+rVV10 (1.4% of their mean size), by 0.009 eV or less in HSE06-D3(BJ) and RPBE (under 1%), and by 0.031 eV in rev-vdW-DF2 (3%). In the 38 quickest of 64 cases that were repeated whole, r²SCAN+rVV10's values differed by a median 0.013 eV (1%). But three of those searches ended with another path or site, and had values up to fourfold, or 1.5 eV, apart. RPBE has no dispersion term, so can put a state that dispersion binds, as it does a large adsorbed molecule, far too high. The methods' agreement is therefore also counted without it. A value “on a cluster” is a hybrid's on the slab, corrected to the named method on a cluster that is cut from it, and so isn't independent of that hybrid's."], "members": [{"member": "Nb (monomer)", "note": "Its own record lists a doubt.", "r²SCAN+rVV10": -0.19, "HSE06-D3(BJ)": -0.33, "rev-vdW-DF2": -0.01, "RPBE": 1.12, "ωB97M-V on a cluster": -0.31}, {"member": "Ta (monomer)", "note": "In RPBE another of its products lies lower.", "r²SCAN+rVV10": -0.32, "HSE06-D3(BJ)": -0.47, "rev-vdW-DF2": -0.1, "RPBE": 1.0}], "agreement": {"margin": 0.03, "all methods but RPBE and ωB97M-V on a cluster": {"on_each_member's_sign": {"agree": 1, "disagree": 0, "too_close_to_tell": 1}, "on_each_pair's_order": {"agree": 1, "disagree": 0}}, "all methods": {"on_each_member's_sign": {"agree": 0, "disagree": 2}, "on_each_pair's_order": {"agree": 1, "disagree": 0}}, "HSE06-D3(BJ) against r²SCAN+rVV10": {"on_each_member's_sign": {"agree": 2, "disagree": 0}, "on_each_pair's_order": {"agree": 1, "disagree": 0}, "mean_difference": -0.145, "mean_absolute_difference_as_percent_of_the_mean_size": 56.9, "mean_absolute_difference_in_changes_between_members_as_percent_of_their_mean_size": 7.7}, "rev-vdW-DF2 against r²SCAN+rVV10": {"on_each_member's_sign": {"agree": 1, "disagree": 0, "too_close_to_tell": 1}, "on_each_pair's_order": {"agree": 1, "disagree": 0}, "mean_difference": 0.2, "mean_absolute_difference_as_percent_of_the_mean_size": 78.4, "mean_absolute_difference_in_changes_between_members_as_percent_of_their_mean_size": 30.8}, "RPBE against r²SCAN+rVV10": {"on_each_member's_sign": {"agree": 0, "disagree": 2}, "on_each_pair's_order": {"agree": 1, "disagree": 0}, "mean_difference": 1.31, "mean_absolute_difference_as_percent_of_the_mean_size": 515.7, "mean_absolute_difference_in_changes_between_members_as_percent_of_their_mean_size": 7.7}}}]}